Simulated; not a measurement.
{"material": "amorphous Zr₅₈Si₂₃Ti₁₉ oxide", "nominal_atomic_percent": {"O": 66.67, "Si": 7.67, "Ti": 6.33, "Zr": 19.33}, "how_its_cells_were_made": "The learned potential PET-MAD-S 1.6 cooled 6 melts of about 100 atoms (starting temperature 3500 to 4400 K) at 77 to 97 K/ps, with its pressure corrected to DFT's, to 45% of their starting temperature, and then to 300 K in a few ps. VASP, in r²SCAN+rVV10 without spin, then relaxed each glass's atoms and volume at 0 K. Springs kept the hot anions from pairing. So fast a quench leaves more disorder than a real glass has, and the composition may really crystallise or unmix.", "cell": "Number 2 of 6. One cell's values scatter about the glass's.", "atoms_in_the_cell": {"O": 66, "Si": 7, "Ti": 7, "Zr": 19}, "structure": {"method": "A learned potential's quench, last relaxed in r²SCAN+rVV10 by our DFT code.", "cubic_cell_side_angstrom": 10.641, "positions_angstrom": {"O": [[0.43, 8.11, 0.47], [4.71, 4.3, 4.99], [4.06, 3.52, 7.68], [5.18, 6.81, 0.14], [0.68, 7.85, 8.42], [3.21, 1.12, 3.49], [8.79, 9.39, 9.97], [9.83, 2.89, 0.12], [10.61, 0.62, 3.36], [2.17, 9.13, 3.82], [6.7, 8.13, 3.2], [8.8, 7.42, 7.28], [4.08, 7.28, 2.76], [3.66, 3.82, 2.67], [5.98, 1.26, 8.52], [0.63, 7.69, 5.55], [3.69, 1.69, 0.98], [3.15, 9.52, 1.36], [0.6, 10.57, 8.17], [5.47, 4.46, 9.84], [8.68, 7.13, 4.69], [7.51, 1.68, 0.34], [4.94, 10.05, 6.68], [6.92, 8.76, 6.02], [5.73, 8.97, 8.94], [8.91, 2.69, 3.05], [2.93, 1.09, 7.4], [9.51, 5.76, 2.81], [1.78, 5.47, 8.83], [7.23, 6.39, 9.08], [3.89, 6.91, 8.2], [6.59, 4.97, 6.99], [7.89, 7.06, 1.15], [10.3, 2.52, 5.71], [10.48, 8.39, 2.86], [8.01, 10.47, 7.91], [6.62, 3.07, 4.24], [9.71, 6.05, 9.4], [1.38, 2.71, 1.89], [1.55, 3.28, 7.44], [1.47, 0.38, 5.41], [8.43, 4.46, 5.35], [0.56, 5.06, 0.53], [8.29, 10.14, 1.9], [1.72, 6.26, 3.04], [1.68, 1.73, 9.64], [10.6, 5.25, 6.43], [7.79, 0.78, 4.64], [7.4, 2.36, 6.63], [3.1, 8.54, 6.37], [2.36, 5.7, 5.51], [5.48, 10.14, 0.62], [4.74, 9.64, 3.81], [7.78, 3.65, 9.13], [5.0, 7.11, 5.06], [7.88, 4.36, 0.93], [5.64, 1.39, 2.74], [2.83, 3.96, 0.07], [2.68, 7.11, 0.15], [9.42, 9.46, 5.96], [0.52, 4.04, 3.84], [4.97, 1.42, 5.49], [9.95, 3.65, 8.16], [2.94, 9.91, 9.27], [6.5, 5.52, 3.37], [2.79, 2.76, 5.3]], "Si": [[2.91, 3.05, 1.42], [8.41, 8.17, 5.9], [8.21, 3.1, 10.59], [2.05, 0.47, 8.68], [2.96, 2.66, 6.9], [0.12, 3.66, 6.77], [5.17, 8.08, 3.7]], "Ti": [[4.25, 0.29, 1.97], [4.69, 2.51, 4.13], [0.68, 6.64, 9.96], [7.78, 6.65, 3.01], [6.53, 4.71, 5.07], [6.74, 5.81, 10.61], [8.43, 2.63, 5.08]], "Zr": [[3.39, 10.38, 5.26], [4.17, 8.73, 10.33], [3.75, 5.58, 9.78], [10.17, 4.05, 2.0], [6.73, 0.37, 6.41], [0.3, 9.63, 4.48], [6.01, 3.26, 8.14], [6.9, 10.54, 9.71], [8.62, 5.4, 7.89], [5.08, 8.14, 7.03], [0.88, 3.54, 9.67], [7.64, 1.18, 2.59], [1.21, 2.0, 3.98], [0.16, 6.05, 4.44], [9.78, 9.3, 8.16], [1.9, 8.05, 2.09], [1.93, 7.0, 7.02], [9.21, 8.6, 1.15], [3.52, 5.63, 3.93]]}}, "density": {"method": "The volume that VASP's r²SCAN+rVV10 gave after the learned potential's quench.", "known_error": "It was 4% from the measured density (root mean square) in 45 oxide glasses and dense films.", "g_per_cm3": 4.58}, "thermal_conductivity": {"method": "Calculated by the harmonic theory of Allen and Feldman, in r²SCAN+rVV10 without spin, by our plane-wave PAW DFT code. That relaxed the cell's atoms again at its volume, to 0.003 eV/Å, and found its force constants by perturbation theory, at 500 eV and Γ. They were interpolated to 4×4×4 wavevectors, with the long-ranged forces of the Born charges. A mode's diffusivity sums its couplings to the others by the heat flux, and we gave that sum's delta function a Gaussian's standard deviation of 1.2 meV, which is four spacings of the lower half of the modes. The modes have Bose–Einstein statistics, and the structure is frozen at every temperature. Anharmonicity, the long free paths of sound waves, any electrons' heat and a film's interfaces are left out.", "known_error": "It usually reads low, and it failed its check on films. For about 55 bulk oxide glasses at room temperature, it gave a median 0.8 of the measured value, and 0.65 to 1.1 for eight in ten. About a quarter of those were measured as diffusivities, which we multiplied by our own heat capacities. For 19 oxide and nitride films the median was 0.8 too, but that range was 0.5 to 1.6, and it predicted the changes between one laboratory's films no better than assuming none. In–Zn and In–Ga–Zn oxides read 0.45 to 0.75, and no oxide of Hf or Zr could be checked. Other temperatures are nearly unchecked, and the cold values can be much lower still, as Si₃N₄'s was at 100 K.", "at_300_k_w_per_m_k": 0.973, "along_x_y_and_z_at_300_k_w_per_m_k": [0.977, 0.948, 0.993], "by_temperature_w_per_m_k": {"100 K": 0.458, "150 K": 0.657, "200 K": 0.799, "250 K": 0.9, "300 K": 0.973, "400 K": 1.06, "500 K": 1.12, "600 K": 1.15}}, "dielectric_response": {"method": "Perturbation theory in r²SCAN+rVV10 by our DFT code, on a shifted 2×2×2 mesh, with the ions' part from the harmonic modes at Γ. One soft mode can dominate that part in a cell.", "known_error": "These weren't themselves checked against measurements. In 356 oxide cells both constants were a median 2% above those of a method in VASP, whose static constant erred by about 25% against measured oxides. That one was 1.6 to 1.8 times too high for five of nine films with much La or Zr, and only 0.4 to 0.6 of the four highest measured constants, those of Nb₂O₅, SrTa₂O₆, LaLuO₃ and a bismuth borate.", "electronic_dielectric_constant": 4.34, "static_dielectric_constant": 20.7, "mean_born_charges_e": {"O": -2.39, "Si": 3.65, "Ti": 4.76, "Zr": 5.19}}, "run_times": ["r²SCAN+rVV10 relaxation, perturbation theory with a field and Allen–Feldman sums in our DFT code (99 atoms): 533 s on 16 vCPUs (AMD EPYC)."]}